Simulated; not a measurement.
{"material": "Pt(111) on LiF(001) (rock salt structure)", "family": "metal films on oxides and halides", "design": {"metal": "Pt(111)", "substrate": "LiF(001)"}, "interface": "Pt(111) on LiF(001) (rock salt structure)", "metal_structure": "fcc", "model": "A clean film on a clean face, at 0 K. It is strained to a common cell with at least six of its atoms to a layer, and never to a smaller one or a multiple of that, even where the two lattices match, so it usually meets the face at many different sites. The work of adhesion is the work to part them, or twice the metal's surface energy if that is less. The contact angle follows from it by the Young–Dupré equation.", "method": "r²SCAN+rVV10 with PAW at 450 eV, in the DFT code. The learned potential PET-MAD searched for the face's reconstruction and the film's placing, and DFT relaxed the lowest that it found, with the ceramic's lower half held and the film's outer layers rigid. There is no dipole correction. Each material's crystal and surface energy, and an insulator's band edges, were calculated once beforehand, and aren't among this design's timed runs.", "check_against_measurements": {"summary": "The work of adhesion was compared with published wetting, mostly read at second hand (Harding 1970, Ogino 1973, Li 1992, Gladkikh 2015, and others). Nearly all is of liquid drops, whose works were divided by 0.78, the median ratio of the liquids' measured tensions to the calculated surface energies. On 46 pairs, changes were 0.73 J/m² off, against 0.84 for predicting none, but changes of substrate alone were no better than predicting none, and Fe, Co and Ni on silica came out about 1 J/m² too low. So the least change is supported only for a change of metal. A single contact angle, fitted to all pairs, does better, at 0.60. Pairs that reacted in the laboratory were left out, though some are allowed here, such as Ti on MgO. The angle was not scored, and the height and the barrier are unchecked. Three pairs that were found later, on Y₂O₃ and BaTiO₃, were missed by 0.4 to 0.6 J/m², and leave those figures nearly as they are. Only 16 of the listed crystals were compared, so the rest are unchecked, as are films of Sb, Bi and compounds.", "properties": {"work of adhesion": {"bar": "missed, with an error in a change of 0.73 J/m² where at most 0.45 was allowed, and 73% of signs right where 80% were needed", "least_change_taken_as_resolved": "0.8 J/m²"}}, "failed": {"a work of adhesion's change between two substrates": "an error in a change of 0.68 J/m², against a bar of 0.45 and 0.60 for predicting no change"}}, "work_of_adhesion_J_per_m2": 0.46, "work_to_part_J_per_m2": 0.46, "work_to_part_before_sides_relax_J_per_m2": 0.48, "work_to_part_by_PET_MAD_J_per_m2": 0.28, "given_back_as_sides_relax_J_per_m2": {"film": 0.01, "ceramic": 0.0}, "contact_angle_degrees": 141, "metal_surface_energy_J_per_m2": 2.1, "ceramic_surface_energy_mean_of_both_faces_J_per_m2": 0.54, "first_layer_above_highest_ceramic_atom_angstrom": 2.9, "first_layer_to_nearest_ceramic_atom": {"Pt–F": {"least_angstrom": 2.9, "mean_angstrom": 3.17, "film_atoms": 12, "film_atoms_near_the_least": 9, "near_means_within_angstrom": 0.35}, "Pt–Li": {"least_angstrom": 3.02, "mean_angstrom": 3.19, "film_atoms": 12, "film_atoms_near_the_least": 12, "near_means_within_angstrom": 0.35}}, "in_the_top_angstrom_of_a_cell_of_the_bare_face": "1 F and 1 Li", "area_angstrom2": 78.9, "film_principal_strains": [0.0465, -0.0581], "angle_as_laid_between_film_shortest_in_plane_bond_and_face_shortest_repeat_degrees": 14.0, "k_mesh": [3, 3, 1], "electron_barrier_with_HSE06_edges_eV": 7.5, "ceramic_HSE06_gap_on_its_mesh_eV": 11.8, "barrier_range_over_the_middle_atoms_eV": 0.06, "barrier_definition": "The bulk's HSE06 conduction edge, lined up on the electrostatic potential at the slab's middle atoms, less the slab's r²SCAN+rVV10 Fermi level. The range is the span of those atoms' line-ups. That span is between single sites of a thin, relaxed slab, and isn't the mean's error. In 173 test designs the innermost atoms alone moved the mean by at most about 0.25 eV.", "bulk_HSE06_and_r2SCAN_edges_seconds_on_16_CPUs": 9, "structure_relaxed_by_PET_MAD": {"cell_angstrom": [[-5.619, 5.619, 0.0], [-8.428, -5.619, 0.0], [0.0, 0.0, 28.834]], "elements": ["F", "F", "F", "F", "F", "F", "F", "F", "F", "F", "Li", "Li", "Li", "Li", "Li", "Li", "Li", "Li", "Li", "Li", "F", "F", "F", "F", "F", "F", "F", "F", "F", "F", "Li", "Li", "Li", "Li", "Li", "Li", "Li", "Li", "Li", "Li", "F", "F", "F", "F", "F", "F", "F", "F", "F", "F", "Li", "Li", "Li", "Li", "Li", "Li", "Li", "Li", "Li", "Li", "F", "F", "F", "F", "F", "F", "F", "F", "F", "F", "Li", "Li", "Li", "Li", "Li", "Li", "Li", "Li", "Li", "Li", "F", "F", "F", "F", "F", "F", "F", "F", "F", "F", "Li", "Li", "Li", "Li", "Li", "Li", "Li", "Li", "Li", "Li", "Pt", "Pt", "Pt", "Pt", "Pt", "Pt", "Pt", "Pt", "Pt", "Pt", "Pt", "Pt", "Pt", "Pt", "Pt", "Pt", "Pt", "Pt", "Pt", "Pt", "Pt", "Pt", "Pt", "Pt", "Pt", "Pt", "Pt", "Pt", "Pt", "Pt", "Pt", "Pt", "Pt", "Pt", "Pt", "Pt", "Pt", "Pt", "Pt", "Pt", "Pt", "Pt", "Pt", "Pt", "Pt", "Pt", "Pt", "Pt"], "positions_angstrom": [[-9.834, 1.407, 5.5], [-7.024, -1.403, 5.5], [-7.024, 1.407, 5.5], [-7.024, 4.216, 5.5], [-4.215, -1.403, 5.5], [-4.215, 1.407, 5.5], [-12.643, -1.403, 5.5], [-9.834, -4.212, 5.5], [-9.834, -1.403, 5.5], [-7.024, -4.212, 5.5], [-11.238, 0.003, 5.559], [-8.428, -2.807, 5.559], [-8.428, 0.003, 5.559], [-8.428, 2.812, 5.559], [-5.619, -2.807, 5.559], [-5.619, 0.003, 5.559], [-5.619, 2.812, 5.559], [-2.809, 0.003, 5.559], [-11.238, -2.807, 5.559], [-8.428, -5.616, 5.559], [-11.238, 0.002, 7.512], [-8.428, -2.808, 7.512], [-8.428, 0.002, 7.512], [-8.428, 2.812, 7.512], [-5.619, -2.808, 7.512], [-5.619, 0.002, 7.512], [-5.619, 2.812, 7.512], [-2.809, 0.002, 7.512], [-11.238, -2.808, 7.512], [-8.428, -5.617, 7.512], [-9.833, 1.407, 7.5], [-7.023, -1.403, 7.5], [-7.023, 1.407, 7.5], [-7.023, 4.216, 7.5], [-4.214, -1.403, 7.5], [-4.214, 1.407, 7.5], [-12.642, -1.403, 7.5], [-9.833, -4.212, 7.5], [-9.833, -1.403, 7.5], [-7.023, -4.212, 7.5], [-9.833, 1.405, 9.497], [-7.024, -1.405, 9.497], [-7.024, 1.405, 9.497], [-7.024, 4.214, 9.497], [-4.214, -1.405, 9.497], [-4.214, 1.405, 9.497], [-4.214, 4.214, 9.497], [-1.405, 1.405, 9.497], [-9.833, -1.405, 9.497], [-7.024, -4.214, 9.497], [-11.238, 0.0, 9.497], [-8.428, -2.81, 9.497], [-8.428, 0.0, 9.497], [-8.428, 2.81, 9.497], [-5.619, -2.81, 9.497], [-5.619, 0.0, 9.497], [-5.619, 2.81, 9.497], [-2.81, 0.0, 9.497], [-2.81, 2.81, 9.497], [0.0, 0.0, 9.497], [-11.234, 0.004, 11.519], [-8.422, -2.802, 11.524], [-8.421, 0.002, 11.531], [-8.432, 2.807, 11.526], [-5.619, -2.803, 11.534], [-5.622, -0.003, 11.542], [-5.621, 2.803, 11.524], [-2.818, -0.003, 11.519], [-2.811, 2.809, 11.515], [-5.618, 5.62, 11.514], [-9.839, 1.403, 11.497], [-7.028, -1.407, 11.498], [-7.024, 1.404, 11.504], [-7.024, 4.217, 11.497], [-4.22, -1.403, 11.501], [-4.216, 1.407, 11.5], [-4.217, 4.216, 11.498], [-1.407, 1.405, 11.498], [-9.836, -1.408, 11.499], [-7.03, -4.215, 11.505], [-9.837, 1.403, 13.547], [-7.027, -1.41, 13.618], [-7.018, 1.405, 13.582], [-7.022, 4.214, 13.526], [-4.212, -1.394, 13.578], [-4.207, 1.421, 13.576], [-4.211, 4.222, 13.535], [-1.413, 1.398, 13.524], [-9.833, -1.411, 13.535], [-7.035, -4.217, 13.554], [-11.239, -0.003, 13.479], [-8.442, -2.818, 13.496], [-8.435, -0.003, 13.488], [-8.427, 2.812, 13.474], [-5.623, -2.814, 13.497], [-5.618, 0.006, 13.511], [-5.617, 2.824, 13.488], [-2.806, 0.001, 13.477], [-2.806, 2.81, 13.48], [-0.006, -0.002, 13.485], [-18.069, 1.892, 16.398], [-15.475, 2.868, 16.417], [-12.889, 3.82, 16.388], [-18.733, -0.88, 16.41], [-16.141, 0.08, 16.433], [-13.56, 1.032, 16.422], [-10.987, 1.964, 16.438], [-16.843, -2.723, 16.455], [-19.901, 3.818, 16.434], [-17.344, 4.739, 16.434], [-14.776, 5.682, 16.435], [-20.639, 0.976, 16.405], [-19.3, 2.53, 18.76], [-16.727, 3.47, 18.772], [-14.15, 4.406, 18.761], [-19.999, -0.27, 18.751], [-17.425, 0.666, 18.77], [-14.852, 1.6, 18.764], [-12.278, 2.542, 18.759], [-18.131, -2.147, 18.784], [-15.556, -1.216, 18.778], [-12.983, -0.277, 18.772], [-16.029, 6.277, 18.782], [-21.878, 1.59, 18.778], [-20.618, 3.064, 21.067], [-18.043, 4.0, 21.067], [-15.467, 4.936, 21.067], [-12.892, 5.873, 21.067], [-18.745, 1.19, 21.067], [-16.17, 2.127, 21.067], [-13.594, 3.064, 21.067], [-11.019, 4.0, 21.067], [-16.872, -0.682, 21.067], [-14.297, 0.254, 21.067], [-11.721, 1.19, 21.067], [-9.146, 2.127, 21.067], [-17.652, 2.439, 23.334], [-15.077, 3.376, 23.334], [-12.502, 4.312, 23.334], [-18.355, -0.37, 23.334], [-15.779, 0.566, 23.334], [-13.204, 1.503, 23.334], [-10.629, 2.439, 23.334], [-16.482, -2.243, 23.334], [-19.525, 4.312, 23.334], [-16.95, 5.249, 23.334], [-14.375, 6.185, 23.334], [-20.228, 1.503, 23.334]]}, "structure_relaxed_by_DFT": {"cell_angstrom": [[-5.619, 5.619, 0.0], [-8.428, -5.619, 0.0], [0.0, 0.0, 28.834]], "elements": ["F", "F", "F", "F", "F", "F", "F", "F", "F", "F", "Li", "Li", "Li", "Li", "Li", "Li", "Li", "Li", "Li", "Li", "F", "F", "F", "F", "F", "F", "F", "F", "F", "F", "Li", "Li", "Li", "Li", "Li", "Li", "Li", "Li", "Li", "Li", "F", "F", "F", "F", "F", "F", "F", "F", "F", "F", "Li", "Li", "Li", "Li", "Li", "Li", "Li", "Li", "Li", "Li", "F", "F", "F", "F", "F", "F", "F", "F", "F", "F", "Li", "Li", "Li", "Li", "Li", "Li", "Li", "Li", "Li", "Li", "F", "F", "F", "F", "F", "F", "F", "F", "F", "F", "Li", "Li", "Li", "Li", "Li", "Li", "Li", "Li", "Li", "Li", "Pt", "Pt", "Pt", "Pt", "Pt", "Pt", "Pt", "Pt", "Pt", "Pt", "Pt", "Pt", "Pt", "Pt", "Pt", "Pt", "Pt", "Pt", "Pt", "Pt", "Pt", "Pt", "Pt", "Pt", "Pt", "Pt", "Pt", "Pt", "Pt", "Pt", "Pt", "Pt", "Pt", "Pt", "Pt", "Pt", "Pt", "Pt", "Pt", "Pt", "Pt", "Pt", "Pt", "Pt", "Pt", "Pt", "Pt", "Pt"], "positions_angstrom": [[-9.834, 1.407, 5.5], [-7.024, -1.403, 5.5], [-7.024, 1.407, 5.5], [-7.024, 4.216, 5.5], [-4.215, -1.403, 5.5], [-4.215, 1.407, 5.5], [-12.643, -1.403, 5.5], [-9.834, -4.212, 5.5], [-9.834, -1.403, 5.5], [-7.024, -4.212, 5.5], [-11.238, 0.003, 5.559], [-8.428, -2.807, 5.559], [-8.428, 0.003, 5.559], [-8.428, 2.812, 5.559], [-5.619, -2.807, 5.559], [-5.619, 0.003, 5.559], [-5.619, 2.812, 5.559], [-2.809, 0.003, 5.559], [-11.238, -2.807, 5.559], [-8.428, -5.616, 5.559], [-11.238, 0.002, 7.512], [-8.428, -2.808, 7.512], [-8.428, 0.002, 7.512], [-8.428, 2.812, 7.512], [-5.619, -2.808, 7.512], [-5.619, 0.002, 7.512], [-5.619, 2.812, 7.512], [-2.809, 0.002, 7.512], [-11.238, -2.808, 7.512], [-8.428, -5.617, 7.512], [-9.833, 1.407, 7.5], [-7.023, -1.403, 7.5], [-7.023, 1.407, 7.5], [-7.023, 4.216, 7.5], [-4.214, -1.403, 7.5], [-4.214, 1.407, 7.5], [-12.642, -1.403, 7.5], [-9.833, -4.212, 7.5], [-9.833, -1.403, 7.5], [-7.023, -4.212, 7.5], [-9.833, 1.405, 9.497], [-7.024, -1.405, 9.497], [-7.024, 1.405, 9.497], [-7.024, 4.214, 9.497], [-4.214, -1.405, 9.497], [-4.214, 1.405, 9.497], [-4.214, 4.214, 9.497], [-1.405, 1.405, 9.497], [-9.833, -1.405, 9.497], [-7.024, -4.214, 9.497], [-11.238, 0.0, 9.497], [-8.428, -2.81, 9.497], [-8.428, 0.0, 9.497], [-8.428, 2.81, 9.497], [-5.619, -2.81, 9.497], [-5.619, 0.0, 9.497], [-5.619, 2.81, 9.497], [-2.81, 0.0, 9.497], [-2.81, 2.81, 9.497], [0.0, 0.0, 9.497], [-11.236, 0.004, 11.48], [-8.423, -2.807, 11.484], [-8.42, -0.001, 11.489], [-8.429, 2.807, 11.487], [-5.622, -2.803, 11.49], [-5.621, -0.002, 11.494], [-5.619, 2.804, 11.484], [-2.816, -0.001, 11.483], [-2.81, 2.81, 11.48], [-5.619, 5.618, 11.478], [-9.834, 1.405, 11.485], [-7.025, -1.408, 11.473], [-7.02, 1.404, 11.481], [-7.021, 4.215, 11.485], [-4.214, -1.402, 11.482], [-4.21, 1.409, 11.482], [-4.212, 4.216, 11.485], [-1.405, 1.404, 11.485], [-9.834, -1.406, 11.486], [-7.027, -4.217, 11.485], [-9.834, 1.408, 13.476], [-7.027, -1.415, 13.533], [-7.011, 1.395, 13.505], [-7.022, 4.208, 13.466], [-4.22, -1.392, 13.497], [-4.207, 1.419, 13.498], [-4.21, 4.22, 13.472], [-1.407, 1.4, 13.466], [-9.83, -1.408, 13.47], [-7.032, -4.217, 13.484], [-11.232, 0.01, 13.445], [-8.434, -2.821, 13.451], [-8.425, -0.005, 13.449], [-8.429, 2.808, 13.444], [-5.621, -2.805, 13.454], [-5.615, 0.003, 13.457], [-5.615, 2.811, 13.451], [-2.809, 0.001, 13.447], [-2.804, 2.819, 13.448], [-0.004, -0.008, 13.447], [-17.994, 1.938, 16.42], [-15.408, 2.892, 16.432], [-12.828, 3.826, 16.405], [-18.674, -0.856, 16.42], [-16.084, 0.106, 16.444], [-13.505, 1.04, 16.43], [-10.927, 1.972, 16.446], [-16.78, -2.699, 16.464], [-19.836, 3.845, 16.443], [-17.273, 4.766, 16.445], [-14.704, 5.7, 16.45], [-20.568, 1.008, 16.417], [-19.307, 2.52, 18.751], [-16.734, 3.455, 18.759], [-14.156, 4.389, 18.752], [-20.011, -0.289, 18.742], [-17.438, 0.647, 18.755], [-14.861, 1.582, 18.754], [-12.287, 2.523, 18.748], [-18.141, -2.161, 18.764], [-15.563, -1.226, 18.763], [-12.988, -0.287, 18.758], [-16.032, 6.266, 18.767], [-21.882, 1.58, 18.761], [-20.648, 3.056, 21.038], [-18.073, 3.992, 21.038], [-15.497, 4.928, 21.038], [-12.922, 5.865, 21.038], [-18.775, 1.182, 21.038], [-16.2, 2.119, 21.038], [-13.624, 3.056, 21.038], [-11.049, 3.992, 21.038], [-16.902, -0.69, 21.038], [-14.327, 0.246, 21.038], [-11.751, 1.182, 21.038], [-9.176, 2.119, 21.038], [-17.682, 2.431, 23.304], [-15.107, 3.368, 23.304], [-12.532, 4.304, 23.304], [-18.385, -0.378, 23.304], [-15.809, 0.558, 23.304], [-13.234, 1.495, 23.304], [-10.659, 2.431, 23.304], [-16.512, -2.251, 23.304], [-19.555, 4.304, 23.304], [-16.98, 5.241, 23.304], [-14.405, 6.177, 23.304], [-20.258, 1.495, 23.304]]}, "run_times": ["search of a film's placings with PET-MAD (148 atoms): 108 s on 16 vCPUs (AMD EPYC).", "r²SCAN+rVV10 relaxation of a slab, 5 runs (48 to 148 atoms): 49 to 245 s each on 16 vCPUs (AMD EPYC).", "r²SCAN+rVV10 levels of a slab (148 atoms): 99 s on 16 vCPUs (Intel Xeon)."]}